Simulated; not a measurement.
{"material": "amorphous Sr₀.₈Dy₀.₂O₁.₁ on GaN", "family": "amorphous insulators on GaN and silicon carbide", "design": {"channel": "GaN", "host": "Sr", "guest": "Dy", "share": 0.2, "nitrogen": 0}, "what": "one cell of amorphous Sr₀.₈Dy₀.₂O₁.₁", "formula": "Dy10Sr40O55", "method": "Quenched from the melt with the learned potential PET-MAD, which also gave the vibrations, and relaxed with its cell in r²SCAN (our DFT code). The gap with vibrations is from one snapshot, so its difference from the gap at rest is noisy. A gap is at Γ. It passes over one filled level for every 20 anions, and up to as many empty ones that are spread over fewer than ten atoms. Our DFT code is version 0.2.0, and VASP is version 6.6.1, in our patched build r10. PET-MAD gives forces in two ways, as the gradient of its energy and by a quicker direct prediction, which needn't agree with it. This cell was quenched with the gradient, and the glasses in the method's own check against measurements with the direct forces. The optical permittivity is from r²SCAN in VASP.", "check_against_measurements": {"summary": "Barriers for holes were compared with 18 photoemission values from three groups, mostly of simple oxides on GaN. A change of insulator within one group's values was 0.63 eV off, against 1.03 eV for predicting no change, but among the metal oxides alone it was hardly better than predicting no change. Barriers for electrons failed the same check (1.6 eV off, no better than no change), and oxynitrides, the interface's own dipole and the other properties are unchecked.", "properties": {"barrier for holes": {"bar": "missed, with an error in a change of 0.63 eV, where 0.5 was allowed and predicting no change gives 1.03", "least_change_taken_as_resolved": "0.65 eV"}}, "failed": {"barrier for electrons": "an error in a change of 1.63 eV, against a bar of 0.50 and 1.60 for predicting no change"}}, "known_limit": "Against 12 measured cases on GaN and SiC, ten of this method's conduction edges were within about 0.8 eV, as often high as low. MgO's was about 3 eV too low, and that of an oxide of Al and Ti 1.5 eV too high. So a change in the barrier for electrons between insulators was no better than predicting none. Where our DFT code holds a lanthanide's 4f shell in the core, it uses pslibrary's PAW files with an added f projector. That projector was set by agreement with VASP, so a repeat in VASP isn't wholly independent.", "caveats": ["The learned potential treated Dy as Y. DFT has Dy with its 4f shell in the core, so the edges leave out any 4f levels.", "By our own rule, a cell is partly crystallised if its cations' strongest Bragg peak is over half a perfect crystal's. Glassy ones have 0.15 to 0.4 of it, and some lie between.", "The hybrid's gaps of these glasses can miss those of real films by about 2 eV either way. Silica's is 9.9 eV against a measured 8.9 (Afanas'ev and Stesmans, 2000), and MgO's barriers on GaN are 2.3 eV for holes and 0.1 for electrons, against a measured 1.2 and 2.8 (Supardan and colleagues, 2019)."], "quench_ps": 13.8, "partly_crystallised": false, "density_g_cm3": 4.96, "optical_permittivity_zz": 3.353, "gap_ev": {"r2scan": 2.723, "hse06": 3.639, "dielectric_dependent_pbe0": 4.767, "dielectric_dependent_pbe0_with_vibrations": 4.656}, "cations": {"Dy": {"anions_around": 5.2, "median_bond_angstrom": 2.231}, "Sr": {"anions_around": 5.175, "median_bond_angstrom": 2.506}}, "largest_force_left_ev_angstrom": 0.014, "structure_from_learned_potential": {"lattice_angstrom": [[12.66, 0.0, 0.0], [0.0, 12.66, 0.0], [0.0, 0.0, 12.66]], "sites_fractional": [["O", 0.8839, 0.9789, 0.7931], ["Dy", 0.0182, 0.5642, 0.706], ["Sr", 0.2065, 0.8816, 0.0938], ["Sr", 0.9019, 0.7435, 0.5354], ["Dy", 0.3565, 0.9399, 0.4116], ["O", 0.8711, 0.1308, 0.5691], ["O", 0.2456, 0.7066, 0.0327], ["Dy", 0.0055, 0.324, 0.8374], ["Sr", 0.9013, 0.4248, 0.0708], ["O", 0.0393, 0.3976, 0.6651], ["Sr", 0.2575, 0.7353, 0.3106], ["O", 0.8776, 0.6608, 0.7098], ["Sr", 0.1954, 0.2948, 0.0472], ["Sr", 0.366, 0.2732, 0.4044], ["O", 0.1386, 0.678, 0.7551], ["O", 0.9611, 0.3622, 0.4268], ["Sr", 0.1911, 0.5261, 0.8914], ["O", 0.4803, 0.4514, 0.0805], ["O", 0.9906, 0.5005, 0.8774], ["Sr", 0.8098, 0.6292, 0.8919], ["O", 0.8205, 0.3024, 0.2263], ["Sr", 0.3369, 0.5426, 0.4974], ["Sr", 0.4605, 0.2836, 0.9592], ["O", 0.0092, 0.2803, 0.0047], ["O", 0.2381, 0.3789, 0.5162], ["O", 0.0668, 0.7983, 0.1966], ["O", 0.5111, 0.3138, 0.7842], ["Sr", 0.7037, 0.6032, 0.624], ["O", 0.8791, 0.7627, 0.0105], ["O", 0.3523, 0.1242, 0.9641], ["O", 0.6278, 0.049, 0.7827], ["Sr", 0.1729, 0.7726, 0.5752], ["Sr", 0.1766, 0.1112, 0.2749], ["Sr", 0.6744, 0.097, 0.1447], ["O", 0.4141, 0.6499, 0.221], ["Sr", 0.6839, 0.3845, 0.8736], ["O", 0.2299, 0.4833, 0.0705], ["O", 0.8269, 0.0288, 0.0473], ["Sr", 0.4941, 0.8339, 0.5914], ["O", 0.525, 0.7099, 0.0214], ["Sr", 0.5318, 0.1632, 0.6665], ["Sr", 0.7273, 0.9063, 0.7145], ["O", 0.9341, 0.5363, 0.2244], ["O", 0.1929, 0.8878, 0.4254], ["O", 0.6879, 0.7863, 0.8502], ["O", 0.446, 0.0113, 0.557], ["Sr", 0.9787, 0.9189, 0.0374], ["Dy", 0.54, 0.7011, 0.8542], ["O", 0.6654, 0.4879, 0.3041], ["Sr", 0.1701, 0.0874, 0.9056], ["Sr", 0.4942, 0.8311, 0.1776], ["Dy", 0.8378, 0.4397, 0.3339], ["O", 0.0576, 0.6123, 0.5376], ["O", 0.5397, 0.1963, 0.2381], ["Sr", 0.8713, 0.3203, 0.6027], ["Sr", 0.3978, 0.1001, 0.1618], ["O", 0.4439, 0.8278, 0.7834], ["Sr", 0.8527, 0.1605, 0.385], ["O", 0.1201, 0.0671, 0.0919], ["O", 0.1939, 0.5499, 0.3351], ["Sr", 0.9447, 0.1577, 0.1331], ["Sr", 0.022, 0.9106, 0.3512], ["O", 0.6467, 0.2388, 0.9995], ["O", 0.5532, 0.9752, 0.0684], ["O", 0.0116, 0.8785, 0.615], ["Sr", 0.8754, 0.7158, 0.2025], ["Dy", 0.974, 0.0451, 0.6665], ["O", 0.5225, 0.8634, 0.3777], ["O", 0.7599, 0.4514, 0.5103], ["Dy", 0.0959, 0.4618, 0.4554], ["O", 0.7428, 0.4992, 0.0194], ["Sr", 0.5547, 0.0972, 0.4011], ["Sr", 0.4867, 0.9935, 0.8933], ["Dy", 0.3834, 0.601, 0.0461], ["Sr", 0.3388, 0.4465, 0.2265], ["Dy", 0.5943, 0.4177, 0.4559], ["Sr", 0.9921, 0.8152, 0.803], ["Sr", 0.1107, 0.6039, 0.1587], ["O", 0.5469, 0.2598, 0.502], ["O", 0.0707, 0.1619, 0.7504], ["O", 0.8675, 0.8074, 0.3669], ["Sr", 0.7113, 0.8601, 0.0218], ["Sr", 0.6256, 0.5883, 0.1353], ["O", 0.195, 0.3408, 0.8531], ["O", 0.3815, 0.5964, 0.8644], ["Sr", 0.4651, 0.4804, 0.7313], ["O", 0.3302, 0.9126, 0.2295], ["O", 0.7191, 0.0277, 0.3328], ["O", 0.3534, 0.0956, 0.357], ["O", 0.6257, 0.5587, 0.7906], ["Dy", 0.7035, 0.8625, 0.3701], ["Sr", 0.774, 0.1273, 0.88], ["O", 0.6803, 0.7622, 0.2219], ["O", 0.2736, 0.2644, 0.2185], ["O", 0.5294, 0.5483, 0.5581], ["Sr", 0.5257, 0.6569, 0.3751], ["O", 0.3546, 0.734, 0.4852], ["O", 0.4423, 0.4505, 0.3809], ["Sr", 0.2711, 0.7718, 0.8533], ["Sr", 0.6283, 0.344, 0.1655], ["Sr", 0.195, 0.2835, 0.6738], ["O", 0.9953, 0.0872, 0.3029], ["O", 0.6933, 0.7906, 0.5453], ["O", 0.1325, 0.9022, 0.9033], ["O", 0.838, 0.2973, 0.7986]]}, "structure_after_r2scan": {"lattice_angstrom": [[12.79, 0.121, 0.205], [0.121, 12.453, -0.211], [0.205, -0.211, 12.64]], "sites_fractional": [["O", 0.8799, 0.9785, 0.7927], ["Dy", 0.0233, 0.5605, 0.7005], ["Sr", 0.2127, 0.8827, 0.0887], ["Sr", 0.9003, 0.7374, 0.5304], ["Dy", 0.3555, 0.9389, 0.4152], ["O", 0.8704, 0.134, 0.5705], ["O", 0.2446, 0.7024, 0.0255], ["Dy", 0.0081, 0.3222, 0.8374], ["Sr", 0.8953, 0.4215, 0.0738], ["O", 0.0333, 0.3897, 0.6669], ["Sr", 0.2541, 0.737, 0.3049], ["O", 0.8804, 0.6562, 0.7044], ["Sr", 0.2011, 0.2878, 0.0432], ["Sr", 0.3651, 0.2804, 0.3979], ["O", 0.1483, 0.6696, 0.7433], ["O", 0.9555, 0.3653, 0.4239], ["Sr", 0.1951, 0.5206, 0.8861], ["O", 0.4855, 0.4509, 0.0795], ["O", 0.997, 0.5044, 0.8737], ["Sr", 0.8151, 0.6254, 0.8884], ["O", 0.8144, 0.302, 0.2301], ["Sr", 0.3323, 0.547, 0.5151], ["Sr", 0.4669, 0.2788, 0.9692], ["O", 0.0161, 0.2832, 0.0059], ["O", 0.2279, 0.3859, 0.5041], ["O", 0.0695, 0.8014, 0.1935], ["O", 0.5238, 0.3074, 0.798], ["Sr", 0.7026, 0.6039, 0.6239], ["O", 0.8875, 0.7644, 0.0021], ["O", 0.3531, 0.1205, 0.9687], ["O", 0.6268, 0.0478, 0.7884], ["Sr", 0.1675, 0.7763, 0.5717], ["Sr", 0.1802, 0.1033, 0.2739], ["Sr", 0.6803, 0.1018, 0.158], ["O", 0.4125, 0.6527, 0.2156], ["Sr", 0.6836, 0.3851, 0.8831], ["O", 0.2418, 0.4781, 0.0627], ["O", 0.8322, 0.0315, 0.0537], ["Sr", 0.4933, 0.8282, 0.5912], ["O", 0.5226, 0.7119, 0.0194], ["Sr", 0.5287, 0.1589, 0.6751], ["Sr", 0.7276, 0.9029, 0.7145], ["O", 0.9321, 0.534, 0.2268], ["O", 0.1904, 0.8946, 0.4247], ["O", 0.6897, 0.784, 0.851], ["O", 0.4452, 0.0071, 0.5596], ["Sr", 0.9861, 0.9178, 0.0448], ["Dy", 0.5437, 0.6985, 0.8534], ["O", 0.6605, 0.4985, 0.3088], ["Sr", 0.1735, 0.0836, 0.8979], ["Sr", 0.4966, 0.8342, 0.1789], ["Dy", 0.8317, 0.4421, 0.337], ["O", 0.059, 0.6106, 0.5308], ["O", 0.5362, 0.207, 0.2553], ["Sr", 0.8674, 0.3253, 0.6072], ["Sr", 0.4043, 0.1024, 0.1677], ["O", 0.4484, 0.8248, 0.784], ["Sr", 0.8528, 0.1636, 0.3882], ["O", 0.1228, 0.0677, 0.0877], ["O", 0.1864, 0.553, 0.3154], ["Sr", 0.952, 0.1613, 0.1352], ["Sr", 0.0181, 0.9098, 0.3574], ["O", 0.6504, 0.2399, 0.0123], ["O", 0.5583, 0.9829, 0.0767], ["O", 0.0048, 0.8764, 0.6089], ["Sr", 0.8765, 0.7162, 0.1967], ["Dy", 0.9685, 0.0451, 0.6667], ["O", 0.5209, 0.8622, 0.376], ["O", 0.7501, 0.4467, 0.5092], ["Dy", 0.0935, 0.4651, 0.4338], ["O", 0.7457, 0.5082, 0.0219], ["Sr", 0.5488, 0.1004, 0.4118], ["Sr", 0.4904, 0.9869, 0.901], ["Dy", 0.3849, 0.5984, 0.0407], ["Sr", 0.3377, 0.4503, 0.2253], ["Dy", 0.5862, 0.4212, 0.4581], ["Sr", 0.9891, 0.815, 0.8044], ["Sr", 0.1098, 0.6016, 0.1468], ["O", 0.5285, 0.2703, 0.5171], ["O", 0.071, 0.1553, 0.7476], ["O", 0.8646, 0.8052, 0.3648], ["Sr", 0.7186, 0.8632, 0.0228], ["Sr", 0.6226, 0.5954, 0.1354], ["O", 0.1947, 0.3339, 0.8409], ["O", 0.3885, 0.5922, 0.8603], ["Sr", 0.4745, 0.4684, 0.7327], ["O", 0.3286, 0.9171, 0.2283], ["O", 0.7159, 0.0304, 0.3431], ["O", 0.3517, 0.0976, 0.3656], ["O", 0.6311, 0.5517, 0.79], ["Dy", 0.7012, 0.8615, 0.3701], ["Sr", 0.7723, 0.127, 0.8873], ["O", 0.6868, 0.7724, 0.2115], ["O", 0.2758, 0.2622, 0.2161], ["O", 0.5252, 0.5543, 0.5641], ["Sr", 0.5153, 0.6539, 0.374], ["O", 0.3491, 0.7357, 0.4825], ["O", 0.4375, 0.4627, 0.3828], ["Sr", 0.2745, 0.7643, 0.8452], ["Sr", 0.6238, 0.35, 0.1747], ["Sr", 0.185, 0.2785, 0.6576], ["O", 0.9977, 0.0865, 0.3024], ["O", 0.6909, 0.7907, 0.5436], ["O", 0.1331, 0.8976, 0.8982], ["O", 0.841, 0.2966, 0.8085]]}, "run_times": ["r²SCAN and HSE06 on the channel's crystal in our DFT code (4 atoms): 11 s on 16 vCPUs (Intel Xeon).", "melt and quench of the insulator on the channel with PET-MAD, 10 runs (282 atoms): 1,209 to 2,496 s each on 16 vCPUs (AMD EPYC).", "r²SCAN relaxation of the stack in our DFT code, 10 runs (372 atoms): 518 to 2,574 s each on 16 vCPUs (Intel Xeon).", "melt, quench and vibrations of the glass with PET-MAD, on its energy's gradient, 6 runs (105 atoms): 2,840 to 3,550 s each on 4 vCPUs (AMD EPYC).", "r²SCAN relaxation of the glass in our DFT code, 6 runs (105 atoms): 132 to 466 s each on 16 vCPUs (AMD EPYC).", "levels of the glass in our DFT code, once with HSE06 and twice with dielectric-dependent PBE0, 6 runs (105 atoms): 317 to 473 s each on 16 vCPUs (AMD EPYC, Intel Xeon)."]}